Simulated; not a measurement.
{"formula": "CaB2O2(OH)4", "space_group": "C2/c", "property": "lattice thermal conductivity", "of": {"temperature_K": 300}, "method": {"name": "the phonons' Boltzmann equation with three-phonon, four-phonon and isotope scattering, and wave-like tunnelling between branches, on forces from r²SCAN", "program": "The DFT code, phono3py 4.13 and FourPhonon 1.3, with our own scripts for the force constants", "known_error": "In our tests near 300 K, some in PBEsol, crystals that were too anharmonic for this method or had imaginary modes came out at 0.3 to 4 times the measured value."}, "notes": ["An element's sites are numbered in the order in which the structure lists them.", "Wavevectors q are in the reciprocal axes of the conventional cell.", "The remaining notes are on the crystal's structure and ground state.", "The gap in r²SCAN is typically 20 to 30% too narrow, by our tests."], "caution": "Some of these results are doubtful; see the notes after them.", "values": {"conductivity_W_per_m_K": null}, "structure": {"cell": {"a": 10.02, "b": 9.524, "c": 4.42, "beta": 90.97}, "sites": [["Ca", "4e", 0, 0.2101, 0.25], ["H", "8f", 0.1149, 0.4759, 0.369], ["H", "8f", 0.2025, 0.2801, 0.7262], ["B", "8f", 0.2082, 0.0689, 0.8113], ["O", "8f", 0.1429, 0.2007, 0.7061], ["O", "8f", 0.142, 0.4166, 0.1997], ["O", "8f", 0.1669, 0.049, 0.1238]], "relaxed_in": "r²SCAN", "starting_structure": "a measured one from the Crystallography Open Database"}, "ground_state": {"method": "r²SCAN", "program": "dft", "energy_above_hull_meV_per_atom": 1, "magnetic_order": "none"}, "notes_on_the_results": {"notes": ["The conductivity isn't settled, since the calculation gives its phonons a mean width of 25.9% of their frequencies, counting none as over 100%, which is too wide for the method, whose limit is 8%. That width may be the method's error, since the crystal has stiff bonds, with phonons up to 3709 cm⁻¹, and where such bonds swing, as in a molecular ion, this method can overstate four-phonon scattering. Without four-phonon scattering, whose calculated rates are unsure once they are so high, the mean width would be 3.8%. The fitted force constants give no imaginary phonon.", "The solution itself came to 2.04 W/(m K), as a mean over directions. That and the figures below may be far off, and count as no values. In our tests, crystals that were too anharmonic mostly came out at 0.4 to 0.9 times their measured conductivities, but CuI at 4 times. The force constants were fitted to the forces in 70 randomly displaced supercells, with Born charges found by perturbation theory with r²SCAN.", "By direction, the solution came to 1.70 W/(m K) along a, 2.07 along b and 2.35 along c.", "The heat capacity is 2.51 MJ/(m³ K). In displacements as large as classical thermal motion's, the cubic forces are 14% of the harmonic ones. The strongest bonds set that figure, which says little of a loosely held atom. Over all the modes, most of which carry little heat, the phonons' widths are on average 25.9% of their frequencies, and would be 3.8% without four-phonon scattering. Four-phonon collisions make 50% of the scattering of those that carry the heat.", "Half of the heat is carried by phonons below 72 cm⁻¹, and nine tenths below 314, in a spectrum that reaches 3709 and whose widest gap runs from 1338 to 3367. Half is carried by free paths of over 8.7 nm, in modes that hold 0.50% of the heat capacity. Half is carried by phonons that are faster than 3.8 km/s, and half by those that live longer than 2.2 ps. These medians follow whichever modes still carry the heat, so more scattering can raise them.", "By frequency, in steps of 100 cm⁻¹ from zero, the shares of the heat are 67, 16, 6, 2, 0, 3 and 0%, with 5% above 700. By branch, counted from the lowest at each wavevector, the first 6 carry 20, 33, 16, 4, 3 and 2%, and the other 72 together 21%.", "These are the 8 modes with the largest shares of the heat on this mesh of 270 wavevectors, each with its number of equivalent wavevectors, its frequency, speed and lifetime, and their joint share: branch 2 at q = (0, 1/5, 0), ×2, 35 cm⁻¹, 4.8 km/s, 15 ps, 6.5%; branch 2 at q = (0, 0, 1/9), ×2, 41 cm⁻¹, 5.0 km/s, 9.6 ps, 5.7%; branch 1 at q = (1/3, 1/5, 0), ×4, 44 cm⁻¹, 4.2 km/s, 5.0 ps, 4.7%; branch 2 at q = (0, 1/5, 1/9), ×4, 48 cm⁻¹, 4.4 km/s, 5.7 ps, 4.5%; branch 2 at q = (1/3, 1/5, 0), ×4, 53 cm⁻¹, 3.8 km/s, 5.9 ps, 4.3%; branch 1 at q = (0, 1/5, 0), ×2, 27 cm⁻¹, 3.8 km/s, 13 ps, 3.4%; branch 1 at q = (1/3, 0, 0), ×2, 29 cm⁻¹, 3.8 km/s, 4.7 ps, 2.4%; branch 2 at q = (1/3, 1/5, 1/9), ×4, 78 cm⁻¹, 4.8 km/s, 2.4 ps, 2.3%. The modes nearest Γ also stand for the longer waves that the mesh misses, so their shares, and those of the lowest frequencies, depend on the mesh. The four-phonon rates are sampled at random, so the lifetime and share of a mode that is scattered mostly that way can be far off.", "It would be 97% higher without four-phonon scattering, the same with one isotope of each element, and the same by relaxation times, which treat every collision as resisting the flow. Tunnelling between modes gives 50% of it, or 1.0 W/(m K), which is left out of the shares of the heat above. Our own correction for the longest sound waves, which phono3py's mesh samples poorly, gives 9% of the conductivity. In grains of 100 nm, whose walls scatter every phonon, it is 1.90 W/(m K), or 93% as much. That includes 1.0 W/(m K) of tunnelling, which was calculated again with the walls' scattering added to the modes' widths. Of the heat in those grains, tunnelling aside, half is carried below 82 cm⁻¹ and nine tenths below 404, and the lowest three branches carry 64%. With tunnelling, the conductivity within such a grain is 1.62 W/(m K) along a, 1.87 along b and 2.20 along c. Tunnelling isn't calculated again for the mean values without four-phonon scattering and with one isotope of each element, but is held at 1.0 W/(m K).", "By the fitted force constants, the lowest optical mode at Γ is 90 cm⁻¹, with 64% of its kinetic energy on Ca and 32% on O (19% on O1); and the lowest mode of the waves that double the cell, at q = (0, 0, 1/2), is 68 cm⁻¹, with 50% of its kinetic energy on O (33% on O1 and 12% on O3) and 44% on Ca. A mode can be low because its atoms are heavy, so these shares needn't show which atom is held most loosely.", "At 300 K its phonons are strongly damped. Heat then also shifts their frequencies, which is left out, and can change the value by a third or more. The widths and the four-phonon share may be too high, and the conductivity too low, since the crystal has stiff bonds, with phonons up to 3709 cm⁻¹, and where such bonds swing, as in a molecular ion, this method can overstate four-phonon scattering. Hydrogen's zero-point motion is large, and its effect on the force constants is left out. In our test, r²SCAN gave LiH 1.5 times its measured conductivity, and NaH 3 times a pressed pellet's.", "A separate calculation of its harmonic spectrum, by frozen waves, found no imaginary mode at its own wavevectors."]}, "run_times": {"this_property": ["Drawing of randomly displaced supercells: 3 s on 4 vCPUs (AMD EPYC).", "r²SCAN single point, 74 runs: from 5 s (104 atoms, 4 k-points) to 21 s (130 atoms, 6 k-points) on 16 vCPUs, summing to 12 min.", "r²SCAN DFPT permittivity and Born charges with their ground state (26 atoms, 40 k-points, further k-points of its own for the field's response): 11 s on 16 vCPUs (AMD EPYC).", "phono3py and FourPhonon, phonon Boltzmann transport with three-phonon scattering and randomly sampled four-phonon processes, after a fit of force constants to given forces (26 atoms, 270 three-phonon q-points): 8.4 min on 16 vCPUs (Intel Xeon).", "Together these used 5.6 vCPU-hours."]}}